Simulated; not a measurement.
{"formula": "KOs2O6", "space_group": "P-1", "property": "relaxed structure and formation energy", "method": {"name": "r²SCAN", "program": "dft", "known_error": "On oxides and halides in our tests, it missed measured formation enthalpies by 0.07 eV per atom and volumes by 1% on average. Its competing phases and elements may have used one too. Put on one zero, their energies agreed within 0.13 meV per atom in nine of ten, but about one magnetic run in fifty ended in another state."}, "notes": ["A learned potential took the relaxation's first steps, and DFT finished it. No distortion of lower symmetry was looked for, except any that an order of spins or orbitals brings, so the crystal may be unstable against one.", "The values with spin–orbit coupling rest on a further run, with no atom moved and the spins started along c. All the others leave it out.", "The hull is built from a list of measured and predicted phases of these elements, in the same method. Most of those were relaxed by a learned potential and then loosely by DFT, which in a few left the potential's cell as it was.", "In our tests the cohesive energies of 22 transition metals missed by 0.4 eV per atom on average, and a compound carries its elements' errors in proportion.", "The states at the Fermi level are averaged over about 0.1 eV.", "A label such as Os1 counts that element's sites, in the structure's order.", "The formation energy is relative to bcc K, hcp Os and O₂ molecules.", "The relaxed crystal is itself among the listed phases, one from the Materials Project.", "Without a U, r²SCAN can turn an insulating oxide or halide with moments into a metal.", "The magnetic orders were compared without spin–orbit coupling, which is strong on Os, and can change which is lowest.", "r²SCAN can give a metal moments that are too large, or that the real one lacks, and can choose the wrong order."], "values": {"formation_energy_eV_per_atom": -1.336, "energy_above_hull_meV_per_atom": 0, "cohesive_energy_eV_per_atom": 5.13, "band_gap_eV": 0.0, "states_at_fermi_level_per_eV_per_atom": 0.28, "unenhanced_sommerfeld_coefficient_mJ_per_K2_per_mol_of_atoms": 0.65, "density_g_per_cm3": 7.7, "volume_Å3_per_atom": 12.36, "magnetic_order": "antiferromagnetic", "kind_of_order_is_decided_in_this_method": true, "net_moment_μB_per_formula_unit": 0.0, "formation_energy_with_spin_orbit_eV_per_atom": -1.343, "band_gap_with_spin_orbit_eV": 0.0, "states_at_fermi_level_with_spin_orbit_per_eV_per_atom": 0.3, "dimensions_of_bonding": 3, "is_polar": false, "nearest_neighbours_Å": {"Os–O": 1.87, "K–O": 2.71}, "neighbours": {"K": "11 O at 2.71 to 3.16 Å [1 more O at 3.49 Å]", "Os1": "6 O at 1.91 to 1.96 Å and 1 Os at 2.51 Å [OsO₆ octahedron, angles 86 to 100°]", "Os2": "6 O at 1.87 to 1.94 Å [OsO₆ octahedron, angles 75 to 103°]", "O1 and O6": "2 Os at 1.87 to 1.92 Å (135 to 142° apart) and 1 K at 2.78 to 2.92 Å", "O2": "2 Os at 1.95 and 1.96 Å (80° apart) and 2 K at 2.74 and 2.89 Å", "O3": "2 Os at 1.91 and 1.96 Å (136° apart) and 3 K (1 at 2.78, 1 at 3.07 and 1 at 3.16 Å)", "O4": "2 Os at 1.94 Å (105° apart) and 2 K at 2.71 and 2.94 Å", "O5": "2 Os at 1.88 and 1.93 Å (134° apart) and 2 K at 2.93 and 2.97 Å"}, "shortest_distances_of_other_pairs_Å": {"K–K": 3.3, "K–Os": 3.58}, "lowest_mixture_of_other_formulas": [{"formula": "KOs4O12", "space_group": "Amm2", "share_of_atoms": 0.63, "formation_energy_eV_per_atom": -1.215, "structure_is_by_analogy": true}, {"formula": "KOsO3", "space_group": "Pn-3", "share_of_atoms": 0.37, "formation_energy_eV_per_atom": -1.479, "structure_is_from": "Alexandria"}], "energy_above_that_mixture_meV_per_atom": -23}, "measured": ["Measured on KOs2O6 (Fd-3m): Sommerfeld coefficient 7.78 mJ/(K² mol of atoms) (by heat-relaxation calorimetry, on a single crystal).", "Measured on KOs2O6 (β-pyrochlore, Fd-3m): Sommerfeld coefficient 7.89 mJ/(K²·mol of atoms) (approximate).", "Measured on KOs2O6 (β-pyrochlore, Fd-3m): band gap 0 eV (a metal, no gap).", "Measured on KOs2O6 (Fd-3m): volume 14.25 Å³/atom (diffraction)."], "structure": {"cell": {"a": 5.605, "b": 6.441, "c": 7.255, "alpha": 65.43, "beta": 70.27, "gamma": 75.56}, "sites": [["K", "2i", 0.1908, 0.2013, 0.3905], ["Os", "2i", 0.1846, 0.8586, 0.952], ["Os", "2i", 0.3669, 0.4127, 0.7368], ["O", "2i", 0.0141, 0.3898, 0.8741], ["O", "2i", 0.0996, 0.9796, 0.1749], ["O", "2i", 0.3034, 0.7181, 0.7377], ["O", "2i", 0.3006, 0.5424, 0.4629], ["O", "2i", 0.379, 0.1087, 0.7582], ["O", "2i", 0.4865, 0.6885, 0.0398]], "relaxed_in": "r²SCAN", "before_relaxation": {"source": "a calculated one from the Materials Project", "space_group": "P-1", "cell": {"a": 5.613, "b": 6.466, "c": 7.262, "alpha": 65.38, "beta": 70.59, "gamma": 75.6}, "sites": [["K", "2i", 0.1921, 0.1997, 0.3904], ["Os", "2i", 0.1845, 0.8584, 0.9515], ["Os", "2i", 0.3658, 0.4133, 0.7371], ["O", "2i", 0.0131, 0.3919, 0.8739], ["O", "2i", 0.102, 0.978, 0.176], ["O", "2i", 0.3, 0.72, 0.7363], ["O", "2i", 0.3015, 0.5404, 0.4617], ["O", "2i", 0.3781, 0.1091, 0.7591], ["O", "2i", 0.4874, 0.6868, 0.0386]]}}, "notes_on_the_results": {"notes": ["Through its 6 O, each Os shares an edge with 1 Os, and corners with 4 Os (Os–O–Os 134 to 142°). That count leaves out K.", "Another structure of this formula, one built by analogy with a form of KOs₂O₆, in space group P-1 too but with its atoms arranged differently, lies 7 meV per atom above the crystal.", "It has no gap, as the valence and conduction bands overlap, by at least 0.37 eV.", "With spin–orbit coupling it has no gap, as the valence and conduction bands overlap by at least 0.22 eV. Without it there is none, as they overlap by at least 0.37 eV. The two overlaps come from different k-points, so a change in them needn't all be the coupling's.", "Spin–orbit coupling takes its largest spin moment from 0.39 to 0.19 μB."]}, "run_times": {"relaxation_and_ground_state": ["The learned potential PET-MAD, first guess at the structure, which DFT may not use (18 atoms): 13 s on 4 vCPUs (AMD EPYC).", "r²SCAN single point, 38 runs: from 8 s (18 atoms, 120 k-points, light settings) to 99 s (18 atoms, 441 k-points, spin-polarised) on 16 vCPUs (AMD EPYC), summing to 22 min.", "r²SCAN relaxation, 2 runs (spin-polarised): 71 s (36 atoms, 96 k-points, 8 steps) and 1.7 min (18 atoms, 175 k-points, 9 steps) on 16 vCPUs (AMD EPYC).", "r²SCAN single point with band energies, 3 runs (36 atoms, 240 k-points, spin-polarised): from 85 s (bands at 30 k-points) to 2.7 min (bands at 272 k-points) on 16 vCPUs (AMD EPYC), summing to 5.5 min.", "r²SCAN single point with density of states (36 atoms, 50 k-points, 400-point k-mesh for the density of states, spin-polarised): 72 s on 16 vCPUs (AMD EPYC).", "r²SCAN+SOC single point with density of states (36 atoms, 50 k-points, 400-point k-mesh for the density of states): 36 min on 16 vCPUs (AMD EPYC).", "r²SCAN+SOC single point with band energies (36 atoms, 50 k-points, bands at 16 k-points): 9.8 min on 16 vCPUs (AMD EPYC).", "Together these used 21 vCPU-hours."]}}